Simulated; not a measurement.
{"formula": "HgCr2S4", "space_group": "Fd-3m", "property": "each d shell's own U and V, and the gap and moments with them", "method": {"name": "linear response for U and V, starting from the crystal as relaxed in r²SCAN", "program": "dft", "settings": {"element": "Cr"}, "run_in": "PBEsol+U+V", "as_run": ["The DFT code calculated U and V by linear response in PBEsol, in the ground state's magnetic order and with no atom moved, and repeated that until they were self-consistent."], "by_quantity": ["band gap, spin moment of Cr: PBEsol with its own U and V"], "in_general": "U, the repulsion within a d shell, and V, that with the ligands' p shells, come from their occupations' response to shifted levels, self-consistently in PBEsol, on the ground state's structure and magnetic order. A U belongs to its functional and orbitals, here the 2+ ions'. Gaps missed measured ones by 0.7 eV on average. A 3d oxide's valence top can be falsely O p, as in LiCoO₂. The DFT code calculates the states, their responses and each U and V. Our own scripts take means, gaps and orbitals' shares from its outputs, and the middle of any V that it gives only as a range.", "caveats": ["U and V are calculated, but the orbitals on which they act were chosen here partly for giving gaps nearer to some measured ones, perhaps including this crystal's."]}, "notes": ["The DFT code calculated U and V by linear response in PBEsol, in the ground state's magnetic order and with no atom moved, and repeated that until they were self-consistent."], "values": {"mean_U_by_linear_response_in_eV": 6.52, "mean_V_to_the_ligands_by_linear_response_in_eV": 0.48, "band_gap_by_PBEsol+U+V_in_eV": 0.64, "largest_moment_of_an_atom_by_PBEsol+U+V_in_μB": 3.09, "d_share_of_the_valence-band_top_by_PBEsol+U+V_in_%": 0}, "structure": {"origin_choice": 2, "cell": {"a": 10.295}, "sites": [["Hg", "8a", 0.125, 0.125, 0.125], ["Cr", "16d", 0.5, 0.5, 0.5], ["S", "32e", 0.2658, 0.2658, 0.2658]], "relaxed_in": "r²SCAN", "starting_structure": "a calculated one from the Materials Project"}, "notes_on_the_results": {"notes": ["U: Cr 6.52 eV. V: Cr–S 0.48 eV at 2.42 Å.", "Raising the d levels of one Cr atom drives electrons out of its shell at 0.317 per eV with the potential held, and at 0.107 once the other electrons have responded. U is roughly the difference of those two rates' reciprocals.", "Occupations of the natural d orbitals, out of 1: Cr, 4.32 electrons, majority 0.98 × 3, 0.48 × 2 and minority 0.17 × 2, 0.03 × 3.", "Band gap: U and V give 0.64 eV, the same U alone gives 0.53 eV, and plain PBEsol gives none.", "Moments within atomic spheres, with U and V, with the same U alone and with neither, in turn: Cr 3.09, 3.15 and 2.70 μB.", "Within 0.3 eV of the k-mesh's band edges, the valence band is 93% S p, and the conduction band 56% Cr d, 16% S p and 28% other orbitals. Here d is counted on the 2+ ions' orbitals, and the other orbitals are all the rest, such as s bands and the other cations' empty shells.", "The valence band's top has the majority spin, by 0.17 eV, and the conduction band's bottom has the minority spin, by 0.17 eV."]}, "run_times": {"this_calculation": ["PBEsol+U+V self-consistent Hubbard parameters by DFPT with ground states and bands (14 atoms, 2×2×2 k-mesh, 4-point q-mesh, spin-polarised): 1.8 min on 16 vCPUs (Intel Xeon)."]}}